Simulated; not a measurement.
{"formula": "V5Si3", "space_group": "I4/mcm", "property": "electric field gradients and quadrupole couplings", "method": {"name": "r²SCAN", "program": "dft", "known_error": "In our tests on 74 crystals, 83 quadrupole couplings of various elements lay typically 10% from the measured ones, and within 25% four times in five, though small ones can be far off."}, "notes": ["The gradients are for atoms at rest. Vzz is the tensor's principal value of largest size. A coupling is the size of eQVzz/h, for the isotope's tabulated quadrupole moment Q (Stone, IAEA, INDC(NDS)-0833, 2021). A site's number counts its element's sites in the structure's order."], "caution": "Some of these results are doubtful; see the notes after them.", "values": {"sites": {"V1": {"Vzz_1e21_V_per_m2": -3.11, "asymmetry": 0.0, "Vzz_axis": "along c (towards a neighbouring V)", "isotope": "51V", "quadrupole_coupling_size_MHz": 3.91, "highest_NQR_line_MHz": 0.837}, "V2": {"Vzz_1e21_V_per_m2": -1.23, "asymmetry": 0.68, "Vzz_axis": "at right angles to c (towards a neighbouring V)", "isotope": "51V", "quadrupole_coupling_size_MHz": 1.55, "highest_NQR_line_MHz": 0.316}, "Si1": {"Vzz_1e21_V_per_m2": 2.33, "asymmetry": 0.0}, "Si2": {"Vzz_1e21_V_per_m2": 3.14, "asymmetry": 0.27}}}, "structure": {"cell": {"a": 9.35, "c": 4.697}, "sites": [["V", "4b", 0, 0.5, 0.25], ["V", "16k", 0.0745, 0.2246, 0], ["Si", "4a", 0, 0, 0.25], ["Si", "8h", 0.1659, 0.6659, 0]], "relaxed_in": "r²SCAN", "starting_structure": "a measured one from the Crystallography Open Database"}, "ground_state": {"method": "r²SCAN", "program": "dft", "energy_above_hull_meV_per_atom": 0, "magnetic_order": "none"}, "notes_on_the_results": {"notes": ["By Löwdin's projections, V1's d orbitals hold 4.06 electrons, and dxy + dx²−y² − (dxz + dyz)/2 − dz² is −0.27, with z along the axis of Vzz; V2's d orbitals hold 4.07 electrons, and dxy + dx²−y² − (dxz + dyz)/2 − dz² is −0.08, with z along the axis of Vzz. These counts move charge from anions to cations, so they compare only between sites with like neighbours, and to about 0.03 electron. A positive imbalance makes Vzz more positive, but uneven p orbitals, which aren't counted, often outweigh it.", "At Si1 and Si2, a coarser mesh of k-points may change the gradient by up to a quarter, or by 0.04 × 10²¹ V/m² where it is small."]}, "run_times": {"this_property": ["r²SCAN single point with electric field gradients, 2 runs (16 atoms): 5 s (648 k-points) and 12 s (1,029 k-points) on 16 vCPUs (AMD EPYC).", "r²SCAN single point (16 atoms, 648 k-points): 6 s on 16 vCPUs (AMD EPYC).", "Together these used 6.1 vCPU-minutes."]}}